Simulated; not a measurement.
{"material": "amorphous As₄₇Te₃₁Se₂₂", "family": "selector and phase-change alloys", "design": {"base": "As", "second": "Se", "second_percent": 22, "third": "Te", "third_percent": 31, "fourth": null, "fourth_percent": 0}, "nominal_atomic_percent": {"As": 47.0, "Se": 22.0, "Te": 31.0}, "method": "One cell of this glass, which learned potentials quenched from the melt and DFT then relaxed. One cell's values scatter about the glass's. The melts were cooled under a load, which was chosen to bring six trial glasses near their measured densities. So fast a quench leaves more disorder than a real glass has, and the composition may really crystallise or unmix. VASP then calculated the cells in r²SCAN+rVV10 at one k-point, without spin. A cell counts as relaxed if no force is over 0.15 eV/Å. A learned potential proposes how the ions follow a strain or a field, and directions in which it slides are pinned. That can leave one cell's modulus a fifth too high. The moduli are Voigt's averages, an upper bound. Neighbours are counted within 0.4 Å of the sum of their covalent radii but not across four-membered rings, and their means are over the atoms. The mean bond length averages each kind of bond's median. The formation energy is from the elements' crystals and molecules, whose runs had their own cutoff and k-meshes, with no correction. The electrons' responses are plain r²SCAN's. The spectrum is of independent electrons on a finer mesh, with the empty bands raised by HSE06's shift. Tauc's line is fitted where α is 100,000 to 400,000 per cm. The index is at 1550 nm, from that spectrum alone. The index leaves out the defects' absorption, below the Tauc gap or under 0.25 eV in r²SCAN. A nearly gapless cell's index can be a fifth from the others'.", "check_against_measurements": {"summary": "Against measurements on chalcogenide films and glasses, this method's mean error, and its root-mean-square error in a change, were: density 3% low and 4% (32 cases, and 1 with no value); Young's modulus 14% low and 20% (32 cases); index 7% high and 11% (18 cases); dielectric constant κ 4% high and 24% (8 cases, and 2 with no value); Tauc gap 22% low and 29% (27 cases). Over amorphous materials of all sorts, they were 1% high and 2% for 50 bond lengths, and 1% high and 13% for 53 coordination numbers. Between like materials the Tauc gap did no better than predicting no change. There were too few cases to judge dielectric constant κ. No formation energy or thermal conductivity was compared.", "properties": {"density": {"bar": "met", "least_change_taken_as_resolved": "10%"}, "Young's modulus": {"bar": "missed, with an error in a change of 20%, against a bar of 13% and 44% for predicting no change", "least_change_taken_as_resolved": "22%"}, "refractive index": {"bar": "missed, with an error in a change of 11%, against a bar of 3.5% and 22% for predicting no change", "least_change_taken_as_resolved": "13%"}, "mean bond length": {"bar": "missed, with an error in a change of 2.7% among films, against a bar of 2% and 22% for predicting no change", "least_change_taken_as_resolved": "4%"}, "mean coordination number": {"bar": "missed, with an error in a change of 13% (15% among films), against a bar of 10% and 69% for predicting no change", "least_change_taken_as_resolved": "17%"}}, "failed": {"Tauc gap, between like materials": "an error in a change of 29%, against a bar of 9% and 24% for predicting no change"}}, "atoms_in_the_cell": {"As": 48, "Se": 22, "Te": 31}, "density_g_per_cm3": 5.095, "youngs_modulus_gpa": 18.953, "mean_coordination": 2.475, "mean_bond_length_angstrom": 2.558, "formation_energy_ev_per_atom": 0.073, "refractive_index": 3.876, "tauc_gap_ev": 0.924, "bulk_modulus_gpa": 16.912, "shear_modulus_gpa": 7.216, "hse06_gap_between_levels_at_gamma_ev": 0.377, "failures": ["It gave no response to a field. Its gap in r²SCAN is under 0.25 eV, which is too narrow for a finite field."], "structure_from_the_learned_potential": {"cubic_cell_side_angstrom": 14.38, "positions_angstrom": {"As": [[12.506, 8.71, 10.168], [7.815, 13.163, 0.891], [2.528, 1.659, 7.033], [6.903, 0.592, 5.754], [6.228, 7.692, 6.477], [13.79, 12.559, 10.965], [1.675, 3.031, 1.013], [9.329, 9.274, 12.034], [1.563, 13.513, 4.75], [7.347, 5.008, 11.689], [1.764, 12.414, 11.883], [11.428, 9.201, 8.02], [11.506, 10.475, 11.623], [4.945, 10.622, 0.219], [10.227, 11.775, 9.16], [12.4, 3.339, 13.017], [10.35, 2.83, 11.769], [2.357, 9.729, 3.933], [9.52, 12.701, 2.687], [1.69, 3.888, 7.884], [2.656, 4.211, 2.983], [5.159, 5.294, 9.186], [10.561, 0.55, 2.31], [2.083, 9.434, 12.269], [4.679, 5.107, 1.888], [10.96, 3.279, 4.836], [2.921, 4.549, 9.959], [6.986, 7.1, 3.011], [6.307, 3.306, 10.224], [3.111, 7.926, 8.938], [9.948, 14.132, 10.1], [10.435, 6.256, 3.212], [1.705, 7.459, 6.927], [14.068, 5.42, 2.903], [3.914, 12.474, 10.499], [9.551, 1.228, 13.505], [12.828, 12.083, 0.069], [2.411, 0.933, 2.248], [3.476, 7.251, 1.435], [6.921, 4.063, 13.973], [9.057, 0.402, 7.024], [0.192, 2.029, 9.917], [5.989, 13.787, 2.452], [9.162, 5.683, 6.467], [13.515, 0.562, 11.615], [12.338, 7.12, 6.713], [0.49, 12.296, 1.499], [7.405, 8.968, 4.582]], "Se": [[3.768, 2.229, 3.775], [2.836, 5.344, 6.347], [5.668, 6.647, 11.152], [14.255, 6.622, 8.193], [7.334, 10.839, 0.475], [5.468, 8.27, 0.477], [13.808, 3.207, 1.914], [4.5, 4.069, 14.094], [9.307, 13.484, 12.305], [4.495, 13.314, 6.486], [13.327, 8.449, 5.013], [8.908, 7.072, 1.556], [10.459, 3.755, 2.569], [7.163, 1.783, 13.23], [0.589, 1.163, 5.638], [1.733, 0.458, 8.968], [7.802, 0.213, 9.111], [1.616, 9.598, 9.876], [5.304, 13.966, 11.542], [3.625, 7.675, 3.838], [12.362, 6.829, 1.895], [4.12, 11.289, 3.255]], "Te": [[8.203, 7.513, 8.166], [4.787, 9.586, 7.697], [4.674, 10.183, 11.875], [7.256, 5.097, 4.708], [12.503, 1.986, 8.223], [7.474, 1.429, 3.308], [11.02, 10.869, 1.543], [13.448, 10.448, 6.901], [1.361, 0.374, 13.023], [4.313, 0.206, 0.538], [13.066, 12.909, 8.485], [13.028, 9.353, 13.461], [5.88, 11.541, 5.115], [1.366, 9.764, 1.437], [2.291, 12.049, 6.854], [3.985, 2.394, 11.111], [9.97, 8.922, 4.786], [13.307, 4.527, 5.241], [0.406, 6.079, 13.78], [6.044, 2.738, 6.951], [12.619, 0.362, 0.723], [8.005, 10.513, 10.175], [10.21, 4.603, 13.727], [9.394, 12.157, 6.671], [8.583, 3.588, 8.018], [10.56, 7.14, 11.001], [13.79, 12.218, 3.888], [13.484, 5.122, 11.399], [11.692, 0.734, 4.665], [11.517, 4.485, 8.944], [2.731, 6.834, 12.595]]}}, "structure_relaxed_by_dft": {"cubic_cell_side_angstrom": 14.467, "positions_angstrom": {"As": [[12.51, 8.916, 10.322], [7.849, 13.137, 1.05], [2.581, 1.828, 7.172], [6.91, 0.789, 5.676], [6.046, 7.585, 6.228], [13.893, 12.613, 10.771], [1.778, 2.854, 1.001], [9.259, 9.549, 12.036], [1.929, 13.761, 4.949], [7.443, 5.115, 11.793], [1.721, 12.37, 11.833], [11.581, 9.375, 8.057], [11.419, 10.817, 11.612], [4.992, 10.638, 0.382], [10.187, 12.009, 9.112], [12.484, 3.293, 12.996], [10.35, 2.847, 11.802], [2.509, 9.741, 3.99], [9.243, 12.915, 3.154], [1.648, 4.025, 7.958], [2.661, 4.121, 2.974], [5.24, 5.312, 9.191], [10.633, 0.338, 2.334], [2.29, 9.372, 12.258], [4.693, 5.042, 1.863], [11.219, 3.174, 4.941], [3.019, 4.589, 10.006], [7.209, 6.912, 2.779], [6.4, 3.373, 10.353], [3.072, 7.862, 8.844], [9.882, 14.338, 10.14], [10.796, 6.11, 3.184], [1.52, 7.516, 6.936], [14.285, 5.178, 2.71], [3.931, 12.502, 10.601], [9.553, 1.181, 13.536], [12.92, 11.66, 1.065], [2.496, 0.814, 2.317], [3.547, 7.217, 1.388], [6.995, 4.094, 14.065], [9.043, 0.61, 6.983], [0.029, 2.139, 10.024], [6.042, 13.969, 2.534], [9.191, 5.722, 6.39], [13.556, 0.478, 11.631], [12.29, 7.21, 6.865], [0.826, 12.256, 1.524], [6.997, 8.929, 4.296]], "Se": [[3.847, 2.178, 3.814], [2.744, 5.415, 6.352], [5.807, 6.756, 11.095], [14.234, 6.642, 8.285], [7.336, 10.788, 0.885], [5.511, 8.258, 0.371], [13.925, 2.993, 1.742], [4.581, 4.026, 14.14], [9.056, 13.61, 12.262], [4.786, 13.398, 6.767], [13.289, 8.38, 5.065], [9.271, 7.077, 1.576], [10.626, 3.712, 2.665], [7.232, 1.852, 13.21], [0.711, 1.248, 5.726], [1.753, 0.702, 9.169], [7.803, 0.407, 9.052], [1.737, 9.592, 9.909], [5.14, 14.11, 11.732], [3.753, 7.654, 3.779], [12.601, 6.619, 1.687], [4.177, 11.433, 3.409]], "Te": [[8.123, 7.719, 7.836], [4.564, 9.523, 7.32], [4.828, 10.331, 12.037], [7.345, 5.037, 4.617], [12.502, 2.072, 8.247], [7.568, 1.588, 3.222], [10.532, 10.638, 2.921], [13.639, 10.487, 6.85], [1.374, 0.242, 12.959], [4.386, 0.108, 0.577], [13.51, 13.052, 8.275], [13.063, 9.946, 13.503], [6.013, 11.618, 5.263], [1.602, 9.716, 1.479], [2.468, 12.413, 7.215], [3.984, 2.389, 11.132], [9.437, 9.262, 5.171], [13.451, 4.599, 5.129], [0.436, 6.279, 13.726], [6.019, 2.944, 6.881], [12.364, 14.11, 0.422], [8.03, 10.79, 10.064], [10.335, 4.538, 13.823], [9.224, 12.412, 6.673], [8.504, 3.775, 8.067], [10.444, 7.424, 11.004], [14.401, 12.293, 4.022], [13.467, 5.202, 11.461], [11.973, 0.646, 4.567], [11.442, 4.506, 9.134], [2.886, 6.781, 12.585]]}}, "run_times": ["melt and quench on a learned NEP in LAMMPS, and an anneal on PET-MAD-S 1.6, 6 runs (99 to 101 atoms): 1,019 to 1,136 s each on 4 vCPUs (AMD EPYC).", "r²SCAN+rVV10 relaxation in VASP, 6 runs (99 to 101 atoms): 619 to 2,811 s each on 16 vCPUs (AMD EPYC, Intel Xeon).", "r²SCAN response to a field in VASP, 2 runs (99 to 101 atoms): 2,340 to 8,914 s each on 16 vCPUs (AMD EPYC).", "r²SCAN+rVV10 force constants in VASP, 2 runs (99 to 101 atoms): 684 to 787 s each on 16 vCPUs (AMD EPYC).", "r²SCAN+rVV10 elastic constants in VASP, 6 runs (99 to 101 atoms): 851 to 1,628 s each on 16 vCPUs (AMD EPYC).", "HSE06 levels in VASP, 4 runs (99 to 101 atoms): 153 to 280 s each on 16 vCPUs (AMD EPYC, Intel Xeon).", "r²SCAN optical spectrum in VASP, 4 runs (99 to 101 atoms): 415 to 1,018 s each on 16 vCPUs (AMD EPYC).", "r²SCAN response to a field in VASP, with no result, 2 runs: 186 to 7,729 s each on 16 vCPUs (AMD EPYC)."]}